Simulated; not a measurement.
{"formula": "Ta2V4In3C3", "space_group": "C2/c", "property": "relaxed structure and formation energy", "method": {"name": "r²SCAN", "program": "dft", "known_error": "On magnetic metals in our tests, it missed measured formation enthalpies by 0.08 eV per atom and volumes by 2% on average. Its competing phases and elements may have used any of our builds. Put on one zero, their energies agreed within 0.13 meV per atom in nine of ten, but about one magnetic run in fifty ended in another state."}, "notes": ["A learned potential took the relaxation's first steps, and DFT finished it. No distortion of lower symmetry was looked for, except any that an order of spins or orbitals brings, so the crystal may be unstable against one.", "The values with spin–orbit coupling rest on a further run, with no atom moved and the spins started along c. All the others leave it out.", "The hull is built from a list of measured and predicted phases of these elements, in the same method. Most of those were relaxed by a learned potential and then loosely by DFT, which in a few left the potential's cell as it was.", "In our tests the cohesive energies of 22 transition metals missed by 0.4 eV per atom on average, and a compound carries its elements' errors in proportion.", "The states at the Fermi level are averaged over about 0.1 eV.", "A label such as V1 counts that element's sites, in the structure's order.", "Our list of phases has no other structure of this formula, so none was compared."], "caution": "Some of these results are doubtful; see the notes after them.", "values": {"formation_energy_eV_per_atom": -0.437, "energy_above_hull_meV_per_atom": 29, "cohesive_energy_eV_per_atom": 5.82, "band_gap_eV": 0.0, "states_at_fermi_level_per_eV_per_atom": 0.52, "unenhanced_sommerfeld_coefficient_mJ_per_K2_per_mol_of_atoms": 1.22, "density_g_per_cm3": 9.27, "volume_Å3_per_atom": 14.12, "magnetic_order": "antiferromagnetic", "kind_of_order_is_decided_in_this_method": false, "net_moment_μB_per_formula_unit": 0.0, "formation_energy_with_spin_orbit_eV_per_atom": -0.439, "band_gap_with_spin_orbit_eV": 0.0, "states_at_fermi_level_with_spin_orbit_per_eV_per_atom": 0.52, "dimensions_of_bonding": 3, "is_polar": false, "nearest_neighbours_Å": {"V–C": 2.04, "Ta–C": 2.12, "V–In": 2.95}, "neighbours": {"Ta": "3 C (1 at 2.12, 1 at 2.14 and 1 at 2.15 Å), 8 V at 2.85 to 3.08 Å, 1 Ta at 2.93 Å and 3 In (1 at 2.95 and 2 at 2.96 Å)", "V1 and V2": "3 C at 2.04 to 2.08 Å, 5 V at 2.77 to 3.08 Å, 4 Ta at 2.85 to 3.08 Å and 3 In at 2.95 to 2.96 Å", "In1 and In2": "4 V at 2.95 to 2.96 Å, 2 Ta at 2.95 to 2.96 Å and 6 In at 2.99 to 3.23 Å [anticuboctahedron]", "C1 and C2": "4 V at 2.04 to 2.08 Å and 2 Ta at 2.12 to 2.15 Å [CV₄Ta₂ octahedron, angles 84 to 97°]"}, "lowest_mixture_of_other_formulas": [{"formula": "V2InC", "space_group": "P6_3/mmc", "share_of_atoms": 0.333, "formation_energy_eV_per_atom": -0.438, "structure_is_from": "the Materials Project"}, {"formula": "Ta2C", "space_group": "P-3m1", "share_of_atoms": 0.25, "formation_energy_eV_per_atom": -0.698, "structure_is_from": "the Materials Project"}, {"formula": "V2In5", "space_group": "P4/mbm", "share_of_atoms": 0.233, "formation_energy_eV_per_atom": -0.106, "structure_is_by_analogy": true}, {"formula": "V6C5", "space_group": "P3_112", "share_of_atoms": 0.183, "formation_energy_eV_per_atom": -0.662, "structure_is_from": "the Materials Project"}], "energy_above_that_mixture_meV_per_atom": 29}, "structure": {"cell": {"a": 9.214, "b": 5.31, "c": 14.184, "beta": 102.49}, "sites": [["Ta", "8f", 0.0558, 0.0842, 0.916], ["V", "8f", 0.1092, 0.4183, 0.077], ["V", "8f", 0.2239, 0.4156, 0.4228], ["In", "4e", 0, 0.5664, 0.25], ["In", "8f", 0.1754, 0.0924, 0.2499], ["C", "4c", 0.25, 0.25, 0], ["C", "8f", 0.0845, 0.2558, 0.4995]], "relaxed_in": "r²SCAN", "before_relaxation": {"source": "a calculated one from the Open Quantum Materials Database", "space_group": "C2/c", "cell": {"a": 9.241, "b": 5.334, "c": 14.221, "beta": 102.54}, "sites": [["Ta", "8f", 0.0554, 0.0835, 0.9158], ["V", "8f", 0.1089, 0.418, 0.0766], ["V", "8f", 0.2238, 0.416, 0.4234], ["In", "4e", 0, 0.567, 0.25], ["In", "8f", 0.1754, 0.0932, 0.2501], ["C", "4c", 0.25, 0.25, 0], ["C", "8f", 0.0851, 0.2555, 0.5]]}}, "notes_on_the_results": {"notes": ["Through its 3 C, Ta shares edges with 1 Ta and 2 V, and corners with 1 Ta (Ta–C–Ta 180°) and 8 V. Through its 3 C, each V shares edges with 1 Ta and 2 V, and corners with 4 Ta and 5 V (V–C–V 96 to 180°). That count leaves out In.", "The formation energy is relative to bcc Ta, bcc V, tetragonal In and graphite.", "The magnetic order is undecided, since the lowest states are too close to rank with confidence. Only some starts reach its moments, and DFT often gives such a metal moments that the real one lacks, so this one's may not be real."]}, "run_times": {"relaxation_and_ground_state": ["The learned potential PET-OMat, first guess at the structure, which DFT may not use (24 atoms): 10 s on 4 vCPUs (AMD EPYC).", "r²SCAN single point, 59 runs: from 11 s (24 atoms, 120 k-points, light settings) to 2.1 min (48 atoms, 60 k-points, spin-polarised, light settings) on 16 vCPUs, summing to 59 min.", "r²SCAN relaxation, 3 runs: from 27 s (24 atoms, 120 k-points, 5 steps) to 3.7 min (48 atoms, 144 k-points, spin-polarised, 8 steps) on 16 vCPUs (Intel Xeon), summing to 4.6 min.", "r²SCAN single point with band energies (48 atoms, 144 k-points, bands at 135 k-points, spin-polarised): 4.8 min on 16 vCPUs (Intel Xeon).", "r²SCAN single point with density of states (48 atoms, 30 k-points, 240-point k-mesh for the density of states, spin-polarised): 81 s on 16 vCPUs (Intel Xeon).", "r²SCAN+SOC single point with density of states (48 atoms, 30 k-points, 240-point k-mesh for the density of states): 8.6 min on 16 vCPUs (Intel Xeon).", "Together these used 21 vCPU-hours."]}}